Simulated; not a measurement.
{"formula": "KTlAl2I8", "space_group": "R-3", "property": "Bader charges", "method": {"name": "r²SCAN+rVV10, with Bader's analysis of the density", "program": "our DFT code", "known_error": "In our tests on over 100 crystals, our DFT code's and VASP's mean charges of an element differed by 0.01 e in the median, and by about 0.3 e at most, in perchlorates, where our DFT code's match a calculation with all the electrons."}, "notes": ["A Bader charge is not an oxidation state: in a salt it's usually smaller, and in an alloy it also counts how the atoms share the space.", "Our own script averages the atoms' charges, and gives any maximum of the density on a bond between two like atoms of a non-metal or metalloid to those atoms.", "The values leave out spin–orbit coupling.", "The remaining notes are on the crystal's structure and ground state.", "Without spin–orbit coupling, the gap in r²SCAN+rVV10 of a halide of Tl or Pb is typically about 10% too narrow.", "With spin–orbit coupling a gap in r²SCAN+rVV10 is usually too narrow, so it needn't be nearer the real one than the gap without."], "values": {"mean_charges_e": {"K": 0.9, "Tl": 0.64, "Al": 2.19, "I": -0.74}, "mean_basin_volumes_Å3": {"K": 27.8, "Tl": 34.4, "Al": 6.7, "I": 54.3}}, "structure": {"cell": {"a": 7.549, "c": 31.107}, "sites": [["K", "3a", 0, 0, 0], ["Tl", "3b", 0, 0, 0.5], ["Al", "6c", 0, 0, 0.2572], ["I", "6c", 0, 0, 0.3385], ["I", "18f", 0.0091, 0.3859, 0.5636]], "relaxed_in": "r²SCAN+rVV10", "starting_structure": "a calculated one from the Alexandria database"}, "ground_state": {"method": "r²SCAN+rVV10", "program": "our DFT code", "energy_above_hull_meV_per_atom": 31, "magnetic_order": "none"}, "run_times": {"this_property": ["Our DFT code, r²SCAN+rVV10 single point with Bader charges (12 atoms, 81 k-points): 50 s on 4 vCPUs (Intel Xeon)."]}}